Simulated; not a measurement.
{"fragment": "CHCCH", "formula": "C3H2", "face": "ε-TaN(10-11)", "about": "Part of a network of reactions for the thermal atomic layer deposition of TaN on itself. The slab was cut from the crystal at rev-vdW-DF2's lattice (a = 5.210, c = 2.913 Å), and is 9.2 Å thick, with its lowest 58% of atoms held and N outermost. In rev-vdW-DF2 it had the lowest surface energy of 12 endings with the film's own formula, of 4 low-index faces that aren't polar, each in its smallest cell. In rev-vdW-DF2's tests of this slab with Cl, CO and an adatom, a finer k-mesh than the energies' moved an energy of adsorption by up to 0.02 eV (0.7%), a wider cell (where the site was the same) by 0.006 eV (0.3%), and more held layers by 0.03 eV (1.1%), where the percentages are of those energies' mean size. Vibrations are taken on a rigid slab, so by the reduced mass the stretch of a bond to one of its N, other than H's, can be a quarter or more too low. The film is taken to be this form of the crystal, though it may grow in another, or be amorphous.", "method": "Plane-wave PAW DFT. rev-vdW-DF2 made the structures and vibrations, from starts that learned potentials proposed, and r²SCAN+rVV10, optB88-vdW and RPBE are single points on those structures. optB88-vdW is close kin to rev-vdW-DF2, so their agreement shows little, and RPBE has no dispersion, so it binds large fragments too weakly. A star marks what is adsorbed. Each fragment is alone in its cell on a clean face, where a film that grows is crowded and rough. Energies are electronic, with no zero-point energy unless they say so. The slab is Ta48N48, with its lowest 56 atoms held, in a cell of 1.12 nm² by 25 Å, with a dipole correction. Its k-mesh is 2×2 shifted for structures and 3×3 shifted for energies, which are extrapolated from a Gaussian smearing of 0.2 eV. Each energy had a search for lower electronic states. rev-vdW-DF2's also tested for a magnet, and the other methods have spin only where it found one. Free molecules and solids were relaxed in rev-vdW-DF2 too, in cells and meshes of their own, and each method has one cutoff for them and the slab. Atoms count as bonded within 1.22 times the sum of their covalent radii plus 0.1 Å, and hollows of different stacking aren't told apart. Wavenumbers are with the slab held still, so by the reduced mass the stretch of a bond to one of its atoms is too low, by up to about half where that atom is much the lighter.", "search": "The learned potential PET-MAD relaxed 112 starts, which were made by docking it at random sites. It then tried 64 changes to the lowest. Another learned potential relaxed 144 more starts. DFT relaxed 4 of the proposed structures.", "known_errors": ["Against 9 binding energies of H, O and small molecules on Ru, Rh and Ir, derived from measurements, the mean absolute error was 0.33 eV (29% of the mean size) in rev-vdW-DF2, 0.49 (43%) in r²SCAN+rVV10, 0.33 (29%) in optB88-vdW and 0.29 (25%) in RPBE. In rev-vdW-DF2, all of them were too strong. RPBE's error is mostly that of NH₃ and two alkanes, which it binds too weakly or not at all. In rev-vdW-DF2, 7 differences between them of over 0.2 eV (0.61 on average) were 25% off, and 100% had the right sign. So rev-vdW-DF2 missed our pass mark (0.2 eV and 25%, with differences under 50% off and 85% right in sign). Trends between faces are barely tested. No measured case had a halogen, a precursor or a large ligand, or was on Mo or a compound.", "A random 75 early fragments were searched again, about three times as hard and from another seed. In rev-vdW-DF2 that found a state over 0.1 eV lower (3% of a mean formation energy) in 6 of them, by at most 0.8 eV. The larger ones among them had had about 50 to 65 starts on PET-MAD, where later ones have 112."], "first_starts_that_became_something_else_on_PET-MAD": {"cyclo[CCHCH]*": 1}, "formation_energy_eV": {"reaction": "3 CH4(g) → CHCCH* + 5 H2(g)", "rev-vdW-DF2": 2.6, "r²SCAN+rVV10": 2.94, "optB88-vdW": 2.62, "RPBE": 3.64, "range": "1.04 eV, 35% of their mean size (0.34 eV without RPBE)", "signs": "agree"}, "in_rev-vdW-DF2": {"bonded": "C to 2 Ta; C to 3 Ta; C to 1 N and 2 Ta", "bonds_to_the_slab_Å": {"C1–Ta(s)": [2.2, 2.31], "C3–Ta(s)": [2.22, 2.58, 2.62], "C4–N(s)": [1.47], "C4–Ta(s)": [2.29, 2.7]}, "own_bonds_Å": {"C1–H2": 1.1, "C1–C3": 1.41, "C3–C4": 1.46, "C4–H5": 1.1}, "bader_charge_e": -1.09, "bader_charges_e": {"C1": -0.64, "H2": 0.05, "C3": -0.6, "C4": 0.05, "H5": 0.05}, "work_function_eV": {"clean": 4.28, "with_it": 4.27}, "d_band_centre_of_the_bonded_atoms_when_clean_eV": 0.9, "largest_move_of_a_slab_atom_Å": 0.22, "wavenumbers_cm-1": "272 338 377 459 479 530 695 705 794 916 1032 1174 1299 2994 3016", "poses_and_their_eV_above_it_on_the_structures_mesh": [["C to 2 Ta; C to 3 Ta; C to 1 N and 2 Ta", 0.0], ["C to 2 Ta; C to 3 Ta; C to 1 Ta", 0.14], ["C to 1 N and 1 Ta; C to 3 Ta (×2)", 0.7]], "structure_Å": "C1 0.00 0.00 0.94; H2 -0.52 0.01 1.90; C3 1.02 -0.91 0.57; C4 1.66 -2.11 1.10; H5 1.87 -2.31 2.16; Ta(s) -1.24 -0.96 -0.76; Ta(s) 0.89 1.45 -0.47; Ta(s) 2.20 -1.01 -1.30; Ta(s) 0.90 -3.54 -0.53; N(s) 2.65 -2.58 0.12"}, "run_times": ["a search for a fragment's poses with the learned potential PET-MAD (101 atoms): 577 s on 16 vCPUs (Intel Xeon).", "relaxations with a learned potential, and not DFT (101 atoms): 26 s on one shared H100.", "rev-vdW-DF2 relaxation of a slab, 5 runs (96 to 101 atoms): 72 to 317 s each on 16 vCPUs (AMD EPYC, Intel Xeon).", "rev-vdW-DF2 single point on a slab, with a search for lower electronic states, 3 runs (96 to 101 atoms): 51 to 1,028 s each on 16 vCPUs (AMD EPYC, Intel Xeon).", "r²SCAN+rVV10 single point on a slab, with a search for lower electronic states, 2 runs (96 to 101 atoms): 281 to 514 s each on 16 vCPUs (AMD EPYC, Intel Xeon).", "optB88-vdW single point on a slab, with a search for lower electronic states, 2 runs (96 to 101 atoms): 78 to 334 s each on 16 vCPUs (AMD EPYC, Intel Xeon).", "RPBE single point on a slab, with a search for lower electronic states, 2 runs (96 to 101 atoms): 153 to 182 s each on 16 vCPUs (Intel Xeon).", "rev-vdW-DF2 force constants of an adsorbate by finite differences in the DFT code (101 atoms): 720 s on 16 vCPUs (AMD EPYC)."]}